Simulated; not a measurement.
{"formula": "Cr3RhN", "space_group": "Pm-3m", "property": "surface energy and work function", "of": {"face": "(1 0 0)", "terminations": ["CrRh, with Cr2N at 1.96 Å beneath it as cut", "Cr2N, with CrRh at 1.96 Å beneath it as cut"]}, "method": {"name": "r²SCAN on a slab", "program": "dft", "known_error": "In our r²SCAN tests on four faces of Fe and Ni, work functions were 0.25 to 1.0 eV too low, and Fe's mean surface energy matched measurement; other magnets' are untested."}, "notes": ["The slab was started in the crystal's magnetic order, and no other was tried at the face.", "The surface stress is rough: in our test on one face of a metal, it went from 0.8 to 1.9 N/m with the mesh and the thickness.", "The moments are sizes, for each element's outermost atoms, however deep those lie. Each is within a sphere whose radius is about 0.4 of its atom's shortest bond, so a change in that bond at the face changes the value by that alone.", "The cut breaks 25.9 Cr–Cr (2.74 to 2.81 Å), 25.9 Cr–Rh (2.74 to 2.81 Å) and 6.5 Cr–N (1.96 Å) bonds per nm², for the two new faces together.", "The slab's two sides differ, so its energy and stress are their means, and any pair of numbers is in the order of the terminations.", "The slab is bare and stoichiometric. A learned potential (PET-OMat) chose its cut and starting positions, from which r²SCAN relaxed it, with its middle held. A reconstruction may have been missed, and no other thickness was tried.", "The remaining notes are on the crystal's structure and ground state.", "A non-collinear magnetic order, of which none was calculated, may be lower.", "r²SCAN can give a metal moments that are too large, or that the real one lacks, and can choose the wrong order.", "r²SCAN puts the magnetic metals Cr, Fe and Co too low in energy beside many of their compounds, so this crystal's energy above the hull may be too high."], "caution": "The crystal's structure or ground state is in some doubt; see the notes after the results.", "structure": {"cell": {"a": 3.927}, "sites": [["Cr", "3c", 0, 0.5, 0.5], ["Rh", "1a", 0, 0, 0], ["N", "1b", 0.5, 0.5, 0.5]], "relaxed_in": "r²SCAN", "starting_structure": "a calculated one from the Materials Project", "slab": {"atoms": 30, "thickness_A": 11.8, "surface_cell": {"a": 5.48, "b": 5.62, "gamma": 90.0}}}, "values": {"mean_surface_energy_J_per_m2": 1.86, "work_function_eV": [4.06, 4.06], "mean_tensile_surface_stress_averaged_over_directions_N_per_m": 1.7, "outer_atoms_move_out_from_slab_middle_A": [{"Cr": 0.01, "Rh": -0.17}, {"Cr": -0.08, "N": 0.09}], "moment_within_spheres_of_topmost_atoms_μB": [{"Cr": 2.76}, {"Cr": 2.55}], "their_moment_within_spheres_in_the_crystal_μB": [{"Cr": 2.32}, {"Cr": 2.32}]}, "ground_state": {"method": "r²SCAN", "program": "dft", "energy_above_hull_meV_per_atom": 69, "magnetic_order": "antiferromagnetic"}, "notes_on_the_results": {"notes": ["The remaining notes are on the crystal's structure and ground state.", "In its magnetic order, a distortion strains the crystal by up to 2.6%, which is averaged out in the structure that is given."]}, "run_times": {"this_property": ["The learned potential PET-OMat, first guess at the structure, which DFT may not use (10 atoms): 8 s on 4 vCPUs (AMD EPYC).", "The learned potential PET-OMat, screening and relaxations of candidate slabs, 3 runs (at most 96 atoms): from 51 s (1 face) to 4.1 min (7 faces) on 16 vCPUs (AMD EPYC), summing to 5.9 min.", "r²SCAN relaxation in a fixed cell, 5 runs (spin-polarised, cell with vacuum): from 63 s (30 atoms, 49 k-points, 6 steps) to 9.3 min (60 atoms, 28 k-points, 9 steps) on 16 vCPUs (AMD EPYC), summing to 17 min.", "r²SCAN single point, 9 runs (spin-polarised): from 28 s (10 atoms, 1,500 k-points) to 5.7 min (60 atoms, 60 k-points, cell with vacuum) on 16 vCPUs (AMD EPYC), summing to 20 min.", "Together these used 11 vCPU-hours.", "These runs were for 5 cuts of its faces together."]}}